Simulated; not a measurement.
{"formula": "Tl3NpTi2Te6", "space_group": "C2/m", "property": "band gap", "method": {"name": "HSE06, without phonons or spin–orbit coupling", "program": "dft", "known_error": "We have no test on such magnets, and in our tests on four magnetic dioxides of actinides HSE06 missed the measured gap by 0.3 eV on average."}, "notes": ["Whether the gap is direct is judged in the zone of the magnetic cell, which is twice as large as the crystal's primitive cell and folds its bands.", "Spin–orbit coupling, which is left out, may narrow or close this gap.", "In our tests on 202 insulators with thallium, it took 0.15 eV off the gap in the median, and up to 1.0.", "HSE06 can hold up moments and open a false gap in a compound that is really a metal, as many with one d electron or a mixed valence are.", "HSE06 with spin–orbit coupling isn't set up here for magnets.", "The remaining notes are on the crystal's structure and ground state.", "A partly filled 5f shell has several states in r²SCAN, and a calculation can end in one that is up to 0.1 eV per atom above the lowest, with another gap and another ranking of the magnetic orders. In our tests, r²SCAN's volumes for metals with moments on uranium, plutonium or americium ran from 6% too small to 15% too large.", "The ground state's moments on neptunium are the spins alone, without the orbital moments that spin–orbit coupling brings. The real moments on neptunium, and their order, may be quite different, and in many such metals they vanish.", "DFT can miss strong correlation in the 5f bands of neptunium, so the real states at the Fermi level may be quite different.", "r²SCAN+rVV10 can give a metal moments that are too large, or that the real one lacks, and can choose the wrong order."], "caution": "The crystal's structure or ground state is in some doubt; see the notes after the results.", "structure": {"cell": {"a": 7.358, "b": 12.729, "c": 8.359, "beta": 106.29}, "sites": [["Tl", "2a", 0, 0, 0], ["Tl", "4g", 0, 0.3453, 0], ["Np", "2d", 0, 0.5, 0.5], ["Ti", "4h", 0, 0.1699, 0.5], ["Te", "4i", 0.2025, 0, 0.6958], ["Te", "8j", 0.2526, 0.3223, 0.7096]], "relaxed_in": "r²SCAN+rVV10", "starting_structure": "a calculated one from the Alexandria database"}, "values": {"band_gap_eV": 0.42, "gap_type": "indirect", "least_direct_gap_eV": 0.66, "band_gap_with_spin_orbit_eV": null}, "ground_state": {"method": "r²SCAN+rVV10", "program": "dft", "energy_above_hull_meV_per_atom": 42, "band_gap_eV": 0.0, "band_gap_with_spin_orbit_eV": 0.0, "magnetic_order": "antiferromagnetic"}, "notes_on_the_results": {"notes": ["The remaining notes are on the crystal's structure and ground state.", "Against the structure on which the magnetic orders were first compared, the lowest one's relaxation strains the crystal by up to 1.3%.", "The ground state's bands, in r²SCAN+rVV10, touch or overlap only slightly, and that functional can close a real gap.", "Spin–orbit coupling takes the ground state's density of states at the Fermi level from 0.03 to 0.06 per eV per atom."]}, "run_times": {"this_property": ["HSE06 single point with band energies, 3 runs (24 atoms, 12 k-points, spin-polarised): from 20 min to 1.9 h (both of those: bands at 11 k-points) on 32 vCPUs, summing to 3.3 h.", "PBEsol+U single point, 2 runs (24 atoms, 4 k-points, spin-polarised): 14 s to 2.9 min each on 4 vCPUs (AMD EPYC).", "PBEsol+U search for the lowest filling of the orbitals (24 atoms, 4 k-points, spin-polarised, light settings): 4.5 min on 4 vCPUs (AMD EPYC).", "Together these used 106 vCPU-hours."]}}